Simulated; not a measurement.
{"formula": "BaVF6", "space_group": "P-1", "property": "lattice thermal conductivity", "of": {"temperature_K": 600}, "method": {"name": "the phonons' Boltzmann equation with three-phonon, four-phonon and isotope scattering but none by spins, and wave-like tunnelling between branches, on forces from r²SCAN+U", "program": "The DFT code, phono3py 4.13 and FourPhonon 1.3, with our own scripts for the force constants", "known_error": "Our test against measurement left out runs that failed such a check."}, "notes": ["The crystal is taken as perfectly ordered, and any mixing of its elements on one kind of site, as in a solid solution, would usually lower the conductivity, and greatly if their masses differ widely.", "The forces are those of the ferromagnetic state that was calculated, at 0 K. Heat that the spins carry is left out, and so is their scattering of phonons. That scattering would lower the lattice's part, above all where the spins are disordered. In our test at 300 K, MnF₂, MnO and MnTe, and NiO and Fe₂O₃ with a U, came out at 0.7 to 1.4 times their measured conductivities, but Cr₂O₃ at 3.4 times.", "An element's sites are numbered in the order in which the structure lists them.", "Wavevectors q are in the reciprocal axes of the conventional cell.", "The remaining notes are on the crystal's structure and ground state.", "In our tests on five chlorides and bromides, the gap in r²SCAN with a U was up to 1.5 eV too narrow. We have tested no fluoride, whose gap may be several eV too narrow.", "r²SCAN+U can choose the wrong magnetic order, or give one to a crystal that really has none.", "A U can give moments to a compound with one d electron that really has none, as it does the metal SrVO₃, and VO₂, whose ions really pair.", "With a U, an order of the d orbitals can distort a crystal far more than it really does."], "caution": "Some of these results are doubtful; see the notes after them.", "structure": {"cell": {"a": 4.8, "b": 4.819, "c": 4.965, "alpha": 97.98, "beta": 98.12, "gamma": 98.08}, "sites": [["Ba", "1a", 0, 0, 0], ["V", "1h", 0.5, 0.5, 0.5], ["F", "2i", 0.1991, 0.2696, 0.5763], ["F", "2i", 0.2604, 0.5737, 0.1971], ["F", "2i", 0.4234, 0.8065, 0.7354]], "relaxed_in": "r²SCAN+U (U = 1 eV on V)", "starting_structure": "a calculated one, made by putting other elements into a structure from the Materials Project or the Crystallography Open Database and relaxing it with the learned potential PET-OMat"}, "values": {"conductivity_W_per_m_K": null}, "ground_state": {"method": "r²SCAN+U", "program": "dft", "energy_above_hull_meV_per_atom": 0, "magnetic_order": "ferromagnetic", "kind_of_order_is_decided_in_this_method": false}, "notes_on_the_results": {"notes": ["Those differ slightly, which adds to the error of any difference between the runs, and can by itself fail a check.", "The conductivity isn't settled, since the fitted force constants miss the cubic forces by 28.1%, where the limit is 25%. That is a failure of the fit, which in a magnet or a metal can come of the electrons changing their state as the atoms move.", "Its phonons' widths are on average 17.7% of their frequencies, counting none as over 100%, where we trust this perturbation theory only up to 8%. Without four-phonon scattering, whose calculated rates are unsure once they are so high, the mean width would be 10.2%. The solution itself came to 0.92 W/(m K), as a mean over directions. That and the figures below may be far off, and count as no values. In our tests, crystals that were too anharmonic mostly came out at 0.4 to 0.9 times their measured conductivities, but CuI at 4 times. The force constants were fitted to the forces in 178 randomly displaced supercells, with Born charges found by perturbation theory with PBEsol+U, on the crystal as relaxed in that, with a U of 2.4 eV on V.", "By direction, the solution came to 0.93 W/(m K) along a, 0.92 along b and 0.87 along c, and its principal values are 0.86, 0.90 and 0.99. The lowest lies 30° from c.", "The heat capacity is 2.84 MJ/(m³ K). In displacements as large as classical thermal motion's, the cubic forces are 28% of the harmonic ones. The strongest bonds set that figure, which says little of a loosely held atom. Over all the modes, most of which carry little heat, the phonons' widths are on average 17.7% of their frequencies, and would be 10.2% without four-phonon scattering. Four-phonon collisions make 37% of the scattering of those that carry the heat.", "Half of the heat is carried by phonons below 65 cm⁻¹, and nine tenths below 465, in a spectrum that reaches 705 and whose widest gap runs from 473 to 539. Half is carried by free paths of over 0.96 nm, in modes that hold 3.8% of the heat capacity. Half is carried by phonons that are faster than 2.1 km/s, and half by those that live longer than 0.48 ps. These medians follow whichever modes still carry the heat, so more scattering can raise them.", "By frequency, in steps of 100 cm⁻¹ from zero, the shares of the heat are 65, 12, 5, 1, 6, 5 and 5%. By branch, counted from the lowest at each wavevector, the first 6 carry 23, 22, 13, 5, 3 and 3%, and the other 18 together 31%.", "These are the 8 modes with the largest shares of the heat on this mesh of 1,331 wavevectors, each with its number of equivalent wavevectors, its frequency, speed and lifetime, and their joint share: branch 3 at q = (0, 1/11, 0), ×2, 25 cm⁻¹, 4.1 km/s, 2.8 ps, 1.1%; branch 1 at q = (1/11, 0, 0), ×2, 15 cm⁻¹, 2.4 km/s, 7.2 ps, 1.0%; branch 2 at q = (0, 0, 1/11), ×2, 16 cm⁻¹, 2.6 km/s, 6.5 ps, 0.9%; branch 2 at q = (1/11, 0, 0), ×2, 19 cm⁻¹, 2.9 km/s, 4.7 ps, 0.9%; branch 3 at q = (0, 0, 1/11), ×2, 23 cm⁻¹, 3.9 km/s, 2.5 ps, 0.8%; branch 1 at q = (0, 0, 1/11), ×2, 14 cm⁻¹, 2.6 km/s, 5.2 ps, 0.8%; branch 2 at q = (1/11, 0, −1/11), ×2, 20 cm⁻¹, 2.6 km/s, 4.8 ps, 0.7%; branch 1 at q = (0, 1/11, −1/11), ×2, 14 cm⁻¹, 1.9 km/s, 8.5 ps, 0.7%. The modes nearest Γ also stand for the longer waves that the mesh misses, so their shares, and those of the lowest frequencies, depend on the mesh. The four-phonon rates are sampled at random, so the lifetime and share of a mode that is scattered mostly that way can be far off.", "It would be 38% higher without four-phonon scattering, the same with one isotope of each element, and the same by relaxation times. Tunnelling between modes gives 50% of it, or 0.46 W/(m K), which is left out of the shares of the heat above. Our own correction for the longest sound waves, which phono3py's mesh samples poorly, gives 3% of the conductivity. In grains of 100 nm, whose walls scatter every phonon, it is 0.90 W/(m K), or 98% as much. That includes 0.46 W/(m K) of tunnelling, which was calculated again with the walls' scattering added to the modes' widths. Of the heat in those grains, tunnelling aside, half is carried below 67 cm⁻¹ and nine tenths below 546, and the lowest three branches carry 57%. With tunnelling, the conductivity within such a grain is 0.91 W/(m K) along a, 0.91 along b and 0.86 along c. Tunnelling isn't calculated again for the mean values without four-phonon scattering and with one isotope of each element, but is held at 0.46 W/(m K).", "By the fitted force constants, the lowest optical mode at Γ is 55 cm⁻¹, with 100% of its kinetic energy on F (37% on F1 and 33% on F3); and the lowest mode of the waves that double the cell, at q = (1/2, 0, 0), is 47 cm⁻¹, with 69% of its kinetic energy on Ba and 31% on F (14% on F2 and 13% on F1). A mode can be low because its atoms are heavy, so these shares needn't show which atom is held most loosely.", "At 600 K its phonons are strongly damped. Heat then also shifts their frequencies, which is left out, and can change the value by a third or more.", "A separate calculation of its harmonic spectrum, by frozen waves, found no imaginary mode at its own wavevectors.", "The remaining notes are on the crystal's structure and ground state.", "The crystal's relaxation began in space group R-3 with 8 atoms in the primitive cell, and didn't keep that symmetry.", "The magnetic order is undecided, since the lowest states are too close to rank with confidence.", "The gap depends on the order: in r²SCAN+U and on the same k-points, another state, with opposed spins and no net moment, has a gap that is 0.11 eV wider."]}, "run_times": {"this_property": ["Drawing of randomly displaced supercells: 2 s on 4 vCPUs (AMD EPYC).", "r²SCAN+U single point, 181 runs (spin-polarised): from 15 s (24 atoms, 18 k-points) to 2.1 min (40 atoms, 36 k-points) on 16 vCPUs (AMD EPYC), summing to 1.9 h.", "r²SCAN+U single point (40 atoms, 16 k-points, spin-polarised): 11 min on 16 vCPUs (AMD EPYC).", "PBEsol+U single point, 4 runs (8 atoms, spin-polarised): from 6 s (48 k-points, light settings) to 12 s (96 k-points) on 4 vCPUs (AMD EPYC), summing to 35 s.", "PBEsol+U search for the lowest filling of the orbitals, 2 runs (8 atoms, 3×3×3 k-mesh, spin-polarised, light settings): 5 to 35 s each on 4 vCPUs (AMD EPYC).", "PBEsol+U relaxation, 2 runs (8 atoms, spin-polarised): 19 s (392 k-points, 2 steps) and 22 s (96 k-points, 13 steps) on 16 vCPUs (AMD EPYC).", "PBEsol+U single point with band energies, 3 runs (8 atoms, 392 k-points, spin-polarised): from 12 s (bands at 52 k-points) to 15 s (bands at 305 k-points) on 16 vCPUs (AMD EPYC), summing to 40 s.", "PBEsol+U DFPT permittivity and Born charges with their ground state (8 atoms, 240 k-points, further k-points of its own for the field's response, spin-polarised): 84 s on 16 vCPUs (AMD EPYC).", "phono3py and FourPhonon, phonon Boltzmann transport with three-phonon scattering and randomly sampled four-phonon processes, after a fit of force constants to given forces (8 atoms, 1,331 three-phonon q-points): 9.0 min on 16 vCPUs (AMD EPYC).", "Together these used 37 vCPU-hours."]}}